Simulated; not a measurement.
{"series": "The resistance of grain boundaries in Ni (fcc): symmetric tilt about [001]", "what_changes": "the tilt angle, which is 0° on (100). A member keeps its usual name, which may be another description of the same boundary.", "about": "These values are gathered from the members' own records, and the series may have further members that aren't given here. A pair of members is compared in the methods that have both. The methods disagree on it if two put it in opposite orders, each by more than any stated margin, and it's otherwise too close to tell if one is within that margin. Signs are counted likewise. A percentage is null where the mean size is within the margin. Agreement between methods doesn't show that they're right.", "quantities": [{"quantity": "the specific resistance at 300 K, in fΩ m²", "methods_and_checks": ["The resistance leaves out the perfect crystals' ballistic one. In a magnet each spin's resistance is found alone, and the two are combined in parallel. This method missed its lab check. As a share of what measured polycrystals show for each boundary crossed, which is itself uncertain by up to twofold, the median resistance of clean coincidence boundaries was about 90% in Al, 20% in Cu and 20% in Ni. Against less certain measurements it was about 50% in Au and 80% in Mo. Aluminium's coherent twin resisted 9 times as much as in its one measurement, in each of two programs. Earlier studies by this method missed too, as real boundaries in bulk metals resisted more than the calculated ones."], "members": [{"member": "Σ13 (510)[001] symmetric tilt boundary, at 22.6°"}, {"member": "Σ17 (410)[001] symmetric tilt boundary, at 28.1°"}, {"member": "Σ5 (310)[001] symmetric tilt boundary, at 36.9°"}, {"member": "Σ5 (210)[001] symmetric tilt boundary, at 53.1°"}, {"member": "Σ13 (320)[001] symmetric tilt boundary, at 67.4°"}, {"member": "Σ25 (430)[001] symmetric tilt boundary, at 73.7°"}]}]}